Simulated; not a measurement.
{"material": "amorphous Hf₅₅Ba₃₉La₆ oxide", "family": "optical oxide films and glasses", "design": {"base": "Hf", "second": "Ba", "second_percent": 39, "third": "La", "third_percent": 6, "fourth": null, "fourth_percent": 0}, "nominal_atomic_percent": {"Ba": 15.12, "Hf": 21.32, "La": 2.33, "O": 61.24}, "method": "One cell of this glass, which learned potentials quenched from the melt and DFT then relaxed. One cell's values scatter about the glass's. Springs kept the hot anions from pairing. So fast a quench leaves more disorder than a real glass has, and the composition may really crystallise or unmix. VASP then calculated the cells in r²SCAN+rVV10 at one k-point, without spin. A cell counts as relaxed if no force is over 0.15 eV/Å. A learned potential proposes how the ions follow a strain or a field, and directions in which it slides are pinned. That can leave one cell's modulus a fifth too high. The moduli are Voigt's averages, an upper bound. Neighbours are counted within 1.32 times the cation's usual distance to its three nearest anions, and their means are over the cations. The mean bond length averages each kind of bond's median. The formation energy is from the elements' crystals and molecules, whose runs had their own cutoff and k-meshes, with no correction. The electrons' responses are plain r²SCAN's. The spectrum is of independent electrons on a finer mesh, with the empty bands raised by HSE06's shift. Tauc's line is fitted where α is 30,000 to 200,000 per cm, and no gap is given where it ends well below the cells' lowest transitions. The index is at 633 nm, from ε∞ in a finite field, with that spectrum's dispersion.", "check_against_measurements": {"summary": "Against measurements on dense films and bulk glasses of oxides and oxynitrides, this method's mean error, and its root-mean-square error in a change, were: density 1% low and 5% (45 cases); Young's modulus 18% low and 21% (29 cases); index 1% high and 3% (34 cases); dielectric constant κ 3% low and 37% (76 cases); Tauc gap 13% low and 23% (31 cases, and 1 with no value). Over amorphous materials of all sorts, they were 1% high and 2% for 50 bond lengths, and 1% high and 13% for 53 coordination numbers. No formation energy or thermal conductivity was compared.", "properties": {"density": {"bar": "met", "least_change_taken_as_resolved": "12%"}, "Young's modulus": {"bar": "missed, with an error in a change of 21% (23% among films), against a bar of 11% and 64% for predicting no change", "least_change_taken_as_resolved": "26%"}, "refractive index": {"bar": "missed, with an error in a change of 4.1% among films, against a bar of 3.5% and 19% for predicting no change", "least_change_taken_as_resolved": "7%"}, "dielectric constant κ": {"bar": "missed, with an error in a change of 37% (45% among films), against a bar of 15% and 90% for predicting no change", "least_change_taken_as_resolved": "57%"}, "Tauc gap": {"bar": "missed, with an error in a change of 23%, against a bar of 9% and 39% for predicting no change", "least_change_taken_as_resolved": "26%"}, "mean bond length": {"bar": "missed, with an error in a change of 2.7% among films, against a bar of 2% and 22% for predicting no change", "least_change_taken_as_resolved": "4%"}, "mean coordination number": {"bar": "missed, with an error in a change of 13% (15% among films), against a bar of 10% and 69% for predicting no change", "least_change_taken_as_resolved": "17%"}}}, "atoms_in_the_cell": {"Ba": 15, "Hf": 21, "La": 2, "O": 60}, "density_g_per_cm3": 7.41, "youngs_modulus_gpa": 84.916, "mean_coordination": 6.474, "mean_bond_length_angstrom": 2.406, "formation_energy_ev_per_atom": -3.558, "static_dielectric_constant": 16.842, "refractive_index": 1.957, "tauc_gap_ev": 5.393, "bulk_modulus_gpa": 74.996, "shear_modulus_gpa": 32.379, "electronic_dielectric_constant": 3.723, "hse06_gap_between_levels_at_gamma_ev": 4.768, "failures": [], "structure_from_the_learned_potential": {"cubic_cell_side_angstrom": 11.673, "positions_angstrom": {"Ba": [[10.51, 2.369, 2.809], [4.767, 9.461, 1.451], [3.484, 7.158, 4.132], [9.74, 1.822, 10.2], [5.779, 1.663, 9.281], [4.385, 5.779, 10.808], [6.658, 7.876, 6.475], [6.206, 1.712, 1.763], [0.55, 10.17, 2.725], [0.473, 4.159, 5.976], [1.546, 0.495, 11.551], [11.452, 5.212, 10.481], [2.138, 4.264, 1.78], [7.601, 6.285, 10.637], [10.916, 7.728, 5.819]], "Hf": [[10.258, 8.6, 0.216], [2.29, 1.283, 4.149], [6.474, 5.244, 2.319], [0.185, 9.771, 8.664], [1.796, 8.071, 0.051], [4.481, 3.629, 4.412], [2.151, 9.957, 5.763], [8.498, 10.938, 4.685], [8.952, 11.09, 1.479], [8.687, 4.137, 7.776], [2.653, 0.416, 8.081], [11.264, 1.074, 6.937], [7.487, 8.301, 3.16], [8.713, 10.574, 7.886], [5.307, 4.706, 7.318], [6.941, 10.118, 10.451], [7.252, 2.538, 5.528], [2.32, 6.616, 7.776], [10.248, 6.142, 2.046], [2.148, 3.247, 9.383], [8.725, 5.122, 4.694]], "La": [[5.128, 11.228, 5.397], [3.991, 9.154, 8.879]], "O": [[0.498, 2.611, 10.399], [4.112, 3.834, 8.624], [7.486, 10.391, 2.682], [7.335, 6.531, 4.2], [1.829, 6.28, 5.952], [6.852, 5.14, 8.536], [7.673, 2.361, 7.496], [11.654, 8.686, 10.405], [2.733, 10.851, 3.988], [6.325, 4.38, 0.59], [0.171, 7.704, 1.261], [3.154, 1.5, 9.733], [10.727, 10.587, 0.66], [3.052, 7.038, 1.116], [9.639, 5.487, 6.555], [7.268, 4.592, 6.131], [7.115, 0.785, 4.52], [1.39, 4.975, 8.397], [2.041, 10.599, 9.335], [2.469, 3.353, 4.352], [2.514, 7.47, 9.91], [8.722, 1.271, 1.031], [8.601, 5.037, 2.456], [7.469, 9.114, 8.713], [1.407, 1.363, 2.373], [10.337, 2.739, 7.523], [9.21, 4.366, 9.658], [5.739, 8.931, 4.053], [3.89, 9.221, 6.332], [8.393, 9.546, 11.659], [5.285, 2.805, 6.167], [6.522, 3.566, 3.721], [9.88, 11.446, 3.24], [4.348, 6.615, 7.932], [8.657, 8.943, 4.775], [7.899, 11.625, 9.404], [0.923, 11.007, 7.021], [11.354, 4.66, 1.432], [4.554, 5.301, 5.56], [1.381, 1.987, 7.752], [7.264, 10.56, 6.416], [10.543, 5.862, 4.029], [2.52, 4.294, 11.031], [9.085, 3.146, 4.8], [5.436, 8.75, 10.626], [6.49, 7.193, 1.697], [9.673, 11.6, 6.197], [2.361, 9.81, 0.648], [1.195, 8.731, 4.627], [4.579, 11.333, 8.15], [1.373, 8.47, 7.572], [4.49, 4.947, 2.825], [3.059, 0.419, 6.077], [10.122, 9.113, 7.87], [0.399, 1.465, 5.104], [9.407, 8.206, 2.16], [5.958, 11.46, 11.566], [9.737, 6.67, 0.001], [4.323, 1.593, 3.704], [10.695, 11.546, 8.698]]}}, "structure_relaxed_by_dft": {"cubic_cell_side_angstrom": 11.645, "positions_angstrom": {"Ba": [[10.504, 2.384, 2.796], [4.737, 9.5, 1.468], [3.456, 7.131, 4.059], [9.698, 1.835, 10.169], [5.768, 1.691, 9.297], [4.381, 5.784, 10.795], [6.59, 7.834, 6.431], [6.224, 1.705, 1.796], [0.567, 10.173, 2.725], [0.454, 4.144, 5.938], [1.465, 0.46, 11.492], [11.438, 5.229, 10.456], [2.14, 4.164, 1.744], [7.581, 6.275, 10.611], [10.88, 7.709, 5.791]], "Hf": [[10.232, 8.595, 0.223], [2.297, 1.274, 4.151], [6.46, 5.238, 2.32], [0.179, 9.736, 8.635], [1.781, 8.044, 0.05], [4.473, 3.629, 4.399], [2.15, 9.918, 5.755], [8.472, 10.905, 4.671], [8.953, 11.076, 1.482], [8.682, 4.13, 7.757], [2.665, 0.412, 8.077], [11.235, 1.053, 6.922], [7.465, 8.288, 3.141], [8.681, 10.536, 7.867], [5.286, 4.69, 7.301], [6.922, 10.109, 10.435], [7.239, 2.537, 5.522], [2.304, 6.589, 7.751], [10.244, 6.149, 2.044], [2.124, 3.24, 9.344], [8.701, 5.114, 4.675]], "La": [[5.114, 11.192, 5.374], [4.011, 9.101, 8.858]], "O": [[0.483, 2.61, 10.392], [4.068, 3.822, 8.594], [7.474, 10.373, 2.674], [7.291, 6.51, 4.171], [1.835, 6.258, 5.919], [6.821, 5.083, 8.537], [7.658, 2.35, 7.49], [11.631, 8.664, 10.386], [2.772, 10.8, 3.976], [6.315, 4.34, 0.602], [0.164, 7.704, 1.282], [3.141, 1.505, 9.725], [10.724, 10.592, 0.641], [3.038, 7.02, 1.123], [9.615, 5.493, 6.543], [7.258, 4.588, 6.126], [7.099, 0.789, 4.503], [1.351, 4.954, 8.346], [2.045, 10.557, 9.304], [2.46, 3.336, 4.362], [2.483, 7.431, 9.872], [8.723, 1.289, 1.04], [8.592, 5.033, 2.454], [7.427, 9.086, 8.704], [1.43, 1.352, 2.357], [10.308, 2.728, 7.495], [9.199, 4.366, 9.64], [5.717, 8.935, 4.042], [3.89, 9.175, 6.327], [8.375, 9.542, 11.644], [5.268, 2.802, 6.163], [6.521, 3.581, 3.731], [9.872, 11.425, 3.241], [4.34, 6.601, 7.922], [8.629, 8.904, 4.767], [7.872, 11.599, 9.379], [0.906, 10.964, 7.003], [11.354, 4.669, 1.426], [4.57, 5.312, 5.532], [1.363, 1.971, 7.745], [7.239, 10.518, 6.389], [10.537, 5.837, 4.024], [2.492, 4.332, 10.971], [9.069, 3.137, 4.791], [5.414, 8.737, 10.623], [6.477, 7.18, 1.676], [9.652, 11.551, 6.186], [2.349, 9.786, 0.642], [1.199, 8.703, 4.599], [4.582, 11.314, 8.136], [1.369, 8.441, 7.539], [4.469, 4.918, 2.799], [3.024, 0.404, 6.056], [10.091, 9.068, 7.85], [0.403, 1.441, 5.087], [9.39, 8.2, 2.166], [5.939, 11.459, 11.541], [9.711, 6.667, 0.01], [4.328, 1.593, 3.706], [10.667, 11.505, 8.688]]}}, "run_times": ["melt and quench on the learned potential PET-MAD-S 1.6 (with VASP's single points, to correct its pressure), 6 runs (98 to 103 atoms): 7,139 to 10,139 s each on 4 vCPUs (AMD EPYC).", "r²SCAN+rVV10 relaxation in VASP, 6 runs (98 to 103 atoms): 492 to 2,035 s each on 16 vCPUs (AMD EPYC, Intel Xeon).", "r²SCAN response to a field in VASP, 4 runs (98 atoms): 1,426 to 4,877 s each on 16 vCPUs (AMD EPYC, Intel Xeon).", "r²SCAN+rVV10 force constants in VASP, 4 runs (98 atoms): 925 to 1,430 s each on 16 vCPUs (AMD EPYC).", "r²SCAN+rVV10 elastic constants in VASP, 6 runs (98 to 103 atoms): 1,380 to 5,037 s each on 16 vCPUs (AMD EPYC).", "HSE06 levels in VASP, 4 runs (98 atoms): 413 to 526 s each on 16 vCPUs (AMD EPYC).", "r²SCAN optical spectrum in VASP, 4 runs (98 atoms): 828 to 1,921 s each on 16 vCPUs (AMD EPYC, Intel Xeon)."]}